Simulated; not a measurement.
{"material": "amorphous SiO₂/largely crystalline HfO₂ with an oxide layer of 75% Nb and 25% Sn", "family": "dipole layers between amorphous silica and largely crystalline hafnia", "design": {"dopant": "Nb", "codopant": "Sn", "share": 25}, "added_cations_1e14_per_cm2": {"Nb": 5.44, "Sn": 1.81}, "method": "Learned potentials made this structure. NEP89 quenched the two films, and PET-MAD relaxed them, and then, with every mass set to 25 u, melted the middle of the stack at 5000 K, held it at 3200 K for 4.5 ps, cooled it to 1400 K in 9 ps and then to 100 K, and relaxed it. r²SCAN at 500 eV (PAW, Γ point, dipole correction) then relaxed it for up to 12 steps, towards 0.12 eV/Å. Atoms tagged 0 stayed where the potentials put them, and those tagged 2 moved as one body. The undoped stacks' and crystalline oxides' values were calculated beforehand in the DFT code, with the same PAW files. A threshold shift is the vacuum step of a blank, which is the same stack with a layer of HfO₂, less this stack's.", "check_against_measurements": "This method missed its check: for six elements, differences between mean shifts were 0.32 V off, where 0.25 was allowed and predicting no change gives 0.44. That supports a large change's direction, and not its size. The other quantities are unchecked. No measured shift was compared for Nb. No measured shift was compared for Sn.", "limits": "There is no silicon channel, gate metal or fixed charge, and the layer was put at the interface by hand. The potentials have no explicit long-range electrostatics. PET-MAD's energies favour large dipoles more than r²SCAN's do, so it probably exaggerates differences between layers. The slab's free faces can set its gap. The melt's height is fixed by an assumed volume for each oxide, which the added thickness mostly repeats.", "note": "This is one small glass. Its step scatters from glass to glass by 0.6 to 1.2 V, depending on the layer, so only the mean of many is a prediction. A state's shares are as the DFT code divides it among the atoms, and another division would give other shares.", "zero_of_the_shifts": "The blank only adds HfO₂ to HfO₂, which should shift nothing, yet its vacuum step lies 0.26 ± 0.05 V from that of the stack with no layer, for an unknown cause. So the zero of these shifts is unsure by about that much, and those from the blank were mostly more negative than the measured ones. This layer's mean shift is negative from the blank and positive from the stack with no layer, so the calculation doesn't show which way it moves a threshold.", "threshold_shift_of_all_cells_V": {"mean": -0.261, "standard_error": 0.077, "cells": 123, "mean_from_the_stack_with_no_layer": 0.012}, "r2SCAN": {"vacuum_step_hafnia_less_silica_eV": -1.833, "slab_gap_eV": 3.456, "highest_filled_state_shares": {"Si": 0.0, "O": 0.96, "Hf": 0.03, "Sn": 0.0, "Nb": 0.01}, "lowest_empty_state_shares": {"Si": 0.0, "O": 0.35, "Hf": 0.1, "Sn": 0.06, "Nb": 0.49}, "threshold_shift_V": 0.293, "largest_force_left_eV_per_angstrom": 0.11, "dopants": {"Nb": {"effective_coordination_number": 4.75, "oxygen_bond_angstrom": 1.916, "share_of_its_oxygens_on_Si": 0.21, "share_of_its_oxygens_on_Hf": 0.54}, "Sn": {"effective_coordination_number": 4.86, "oxygen_bond_angstrom": 2.015, "share_of_its_oxygens_on_Si": 0.3, "share_of_its_oxygens_on_Hf": 0.6}}, "Si_O_Si_bridges": 44, "oxygens_on_one_Si": 8, "O_O_bonds": 0}, "structure_from_the_learned_potentials": {"cell_angstrom": [10.5, 10.5, 30.0], "elements": "Si O Si O O O O Si Si Si O Si Si O O O O O Si O O O Si Si O O Si O O Si Si O Si O O O O O Si O O Si O O O O O Si Si O O O O Si Si O O O O O O Si Si O O O O Si O Si O O O Hf Hf O Hf Hf O Hf Hf O O O O O O O O O Hf Hf Hf O O O O O O O Hf Hf Hf Hf O O O O Hf O O O Hf O O Hf O O O O O Hf O O O O O Hf O O O O Hf O Hf Hf Hf Hf O O O O O Hf O O O Sn O O Nb O O O Nb Nb O O Nb O O O O Nb O O O O O Nb Sn", "tags": "111110010000110110011101010101100001001110000101001011000001110010111011222111211211211111222111121211121212111112122212112122121112111112111221111111111111111111111111111", "positions_angstrom": [[6.431, 6.927, 9.693], [10.38, 7.74, 13.494], [0.454, 3.774, 10.405], [3.48, 1.159, 12.379], [7.056, 0.463, 9.589], [4.228, 0.771, 6.057], [3.615, 0.023, 8.411], [0.796, 6.55, 10.071], [8.544, 1.323, 6.172], [1.654, 8.799, 6.677], [7.317, 7.693, 6.154], [6.32, 3.353, 6.209], [7.037, 5.364, 12.417], [6.915, 3.124, 10.197], [10.498, 6.438, 8.598], [6.872, 6.159, 11.027], [0.324, 7.902, 10.832], [3.289, 8.769, 6.508], [4.272, 9.977, 7.026], [6.763, 8.461, 9.943], [9.054, 2.258, 15.42], [2.016, 9.104, 12.434], [1.027, 1.058, 5.888], [5.579, 3.037, 9.284], [3.034, 5.487, 8.074], [4.551, 1.982, 9.956], [7.544, 6.204, 6.796], [2.438, 6.343, 10.258], [8.376, 9.32, 8.037], [3.764, 0.845, 10.817], [8.25, 3.084, 11.095], [3.107, 3.1, 7.183], [0.102, 6.146, 7.018], [7.594, 2.522, 5.624], [7.888, 10.376, 5.757], [9.499, 3.175, 10.062], [9.104, 5.886, 6.489], [1.35, 9.315, 8.218], [1.54, 3.19, 13.175], [9.545, 0.098, 10.172], [0.207, 5.295, 10.89], [2.081, 4.222, 7.718], [1.308, 1.248, 7.494], [0.946, 4.78, 6.711], [2.177, 1.953, 5.11], [1.139, 2.989, 11.63], [8.712, 1.345, 7.817], [6.427, 9.866, 10.623], [7.343, 9.203, 6.757], [6.665, 4.953, 6.216], [8.554, 1.76, 11.996], [1.139, 9.95, 5.63], [4.858, 10.095, 10.877], [3.768, 5.77, 9.45], [8.544, 0.18, 8.941], [5.803, 9.532, 7.149], [6.145, 2.661, 7.687], [0.892, 7.412, 6.368], [7.179, 6.339, 8.375], [5.666, 4.475, 12.626], [1.398, 3.691, 9.094], [8.893, 0.217, 11.699], [2.012, 0.276, 8.605], [4.918, 3.121, 5.372], [2.963, 3.977, 13.281], [10.025, 1.533, 5.528], [2.204, 0.679, 10.168], [0.482, 8.632, 12.27], [4.753, 4.445, 9.56], [3.613, 2.255, 5.883], [4.823, 6.971, 9.475], [8.715, 7.268, 15.794], [1.998, 9.636, 23.041], [9.004, 7.964, 24.172], [0.265, 5.528, 22.563], [0.347, 6.262, 20.552], [9.111, 2.678, 22.025], [8.092, 1.013, 16.606], [9.013, 4.538, 23.069], [0.277, 2.757, 18.857], [5.42, 8.374, 20.645], [7.254, 6.719, 24.299], [1.903, 1.884, 19.892], [7.086, 1.15, 21.698], [5.502, 1.572, 23.746], [1.85, 4.368, 18.769], [7.33, 2.165, 18.117], [3.465, 3.347, 15.819], [5.586, 3.492, 19.862], [8.884, 2.404, 20.02], [3.745, 0.237, 23.579], [7.246, 0.236, 23.59], [5.501, 7.973, 24.165], [8.86, 10.011, 15.332], [3.641, 3.677, 21.423], [6.23, 7.822, 16.14], [1.896, 7.146, 18.439], [3.756, 9.159, 24.882], [3.482, 0.349, 15.273], [9.004, 1.568, 23.762], [10.389, 9.7, 18.574], [2.55, 4.991, 16.721], [2.357, 8.518, 16.714], [3.764, 5.531, 22.562], [8.486, 4.728, 15.533], [2.003, 1.572, 23.744], [7.524, 5.831, 20.534], [1.993, 7.066, 22.365], [7.473, 4.249, 19.189], [3.774, 1.139, 21.647], [0.505, 8.884, 20.44], [7.213, 8.891, 21.104], [1.915, 2.528, 21.933], [5.515, 4.545, 23.059], [7.683, 9.908, 17.966], [0.243, 0.234, 23.589], [5.495, 7.065, 22.359], [3.754, 6.717, 24.302], [9.895, 1.026, 17.893], [0.25, 9.154, 24.89], [4.178, 5.221, 17.782], [7.464, 0.739, 19.669], [7.244, 9.157, 24.89], [3.732, 6.186, 20.599], [2.014, 4.542, 23.06], [0.255, 6.714, 24.308], [7.289, 3.59, 21.707], [7.269, 5.529, 22.561], [0.3, 3.702, 21.396], [3.48, 9.047, 20.518], [5.347, 5.274, 15.23], [5.503, 9.637, 23.03], [3.39, 0.41, 19.466], [0.466, 5.492, 16.559], [0.021, 6.184, 18.414], [8.993, 8.17, 20.69], [5.51, 2.7, 21.969], [2.0, 7.968, 24.17], [9.527, 4.438, 18.68], [0.253, 8.404, 16.983], [0.237, 1.246, 21.878], [9.007, 7.061, 22.364], [8.998, 9.632, 23.044], [2.035, 7.625, 20.388], [2.808, 6.801, 15.913], [9.078, 10.174, 20.085], [4.096, 9.32, 17.463], [3.816, 4.433, 19.487], [5.504, 10.398, 19.608], [8.224, 4.283, 12.175], [4.68, 3.947, 14.144], [6.057, 0.457, 16.361], [1.339, 1.814, 13.995], [10.09, 10.022, 12.523], [9.899, 8.53, 15.189], [7.132, 6.041, 15.752], [7.058, 5.316, 17.561], [7.468, 9.939, 11.896], [10.098, 3.794, 15.573], [3.985, 1.667, 17.986], [7.242, 6.238, 13.742], [0.48, 4.17, 13.964], [0.742, 3.016, 16.898], [5.962, 9.015, 17.475], [5.88, 7.753, 18.863], [9.231, 7.678, 18.798], [1.381, 9.401, 15.098], [5.565, 2.418, 14.717], [1.864, 10.019, 18.399], [4.463, 1.575, 16.168], [2.276, 0.13, 13.655]]}, "structure_after_r2SCAN": {"cell_angstrom": [10.5, 10.5, 30.0], "elements": "Si O Si O O O O Si Si Si O Si Si O O O O O Si O O O Si Si O O Si O O Si Si O Si O O O O O Si O O Si O O O O O Si Si O O O O Si Si O O O O O O Si Si O O O O Si O Si O O O Hf Hf O Hf Hf O Hf Hf O O O O O O O O O Hf Hf Hf O O O O O O O Hf Hf Hf Hf O O O O Hf O O O Hf O O Hf O O O O O Hf O O O O O Hf O O O O Hf O Hf Hf Hf Hf O O O O O Hf O O O Sn O O Nb O O O Nb Nb O O Nb O O O O Nb O O O O O Nb Sn", "tags": "111110010000110110011101010101100001001110000101001011000001110010111011222111211211211111222111121211121212111112122212112122121112111112111221111111111111111111111111111", "positions_angstrom": [[6.426, 6.916, 9.687], [10.436, 7.696, 13.512], [0.454, 3.745, 10.397], [3.494, 1.13, 12.375], [7.056, 0.454, 9.592], [4.228, 0.771, 6.057], [3.615, 0.023, 8.411], [0.786, 6.515, 10.075], [8.544, 1.323, 6.172], [1.654, 8.799, 6.677], [7.317, 7.693, 6.154], [6.32, 3.353, 6.209], [7.061, 5.344, 12.386], [6.92, 3.107, 10.207], [10.498, 6.438, 8.598], [6.902, 6.145, 11.006], [0.326, 7.867, 10.844], [3.289, 8.769, 6.508], [4.272, 9.977, 7.026], [6.742, 8.452, 9.919], [9.025, 2.336, 15.453], [2.013, 9.111, 12.423], [1.027, 1.058, 5.888], [5.587, 3.019, 9.286], [3.034, 5.487, 8.074], [4.563, 1.963, 9.961], [7.544, 6.204, 6.796], [2.425, 6.28, 10.279], [8.376, 9.32, 8.037], [3.766, 0.826, 10.807], [8.256, 3.048, 11.104], [3.107, 3.1, 7.183], [0.102, 6.146, 7.018], [7.594, 2.522, 5.624], [7.888, 10.376, 5.757], [9.509, 3.112, 10.075], [9.104, 5.886, 6.489], [1.35, 9.315, 8.218], [1.574, 3.156, 13.163], [9.538, 0.08, 10.179], [0.171, 5.261, 10.874], [2.081, 4.222, 7.718], [1.308, 1.248, 7.494], [0.946, 4.78, 6.711], [2.177, 1.953, 5.11], [1.172, 2.986, 11.617], [8.712, 1.345, 7.817], [6.418, 9.849, 10.612], [7.343, 9.203, 6.757], [6.665, 4.953, 6.216], [8.538, 1.723, 12.013], [1.139, 9.95, 5.63], [4.85, 10.073, 10.867], [3.761, 5.737, 9.461], [8.544, 0.18, 8.941], [5.803, 9.532, 7.149], [6.145, 2.661, 7.687], [0.892, 7.412, 6.368], [7.179, 6.339, 8.375], [5.7, 4.451, 12.618], [1.398, 3.68, 9.087], [8.877, 0.18, 11.701], [2.012, 0.276, 8.605], [4.918, 3.121, 5.372], [3.019, 3.898, 13.275], [10.025, 1.533, 5.528], [2.204, 0.68, 10.167], [0.49, 8.601, 12.274], [4.746, 4.415, 9.562], [3.613, 2.255, 5.883], [4.815, 6.937, 9.503], [8.702, 7.33, 15.782], [1.968, 9.529, 23.017], [8.974, 7.857, 24.148], [0.235, 5.421, 22.539], [0.285, 6.233, 20.534], [9.085, 2.582, 22.011], [8.108, 1.009, 16.561], [8.984, 4.431, 23.045], [0.263, 2.74, 18.838], [5.446, 8.307, 20.631], [7.225, 6.612, 24.276], [1.883, 1.816, 19.86], [7.068, 1.018, 21.667], [5.472, 1.465, 23.722], [1.837, 4.323, 18.774], [7.31, 2.171, 18.067], [3.5, 3.313, 15.809], [5.6, 3.398, 19.874], [8.841, 2.372, 20.004], [3.715, 0.13, 23.555], [7.216, 0.129, 23.566], [5.472, 7.866, 24.141], [8.939, 10.055, 15.31], [3.623, 3.557, 21.413], [6.233, 7.861, 16.114], [1.856, 7.11, 18.444], [3.727, 9.052, 24.858], [3.545, 0.377, 15.228], [8.975, 1.461, 23.738], [10.362, 9.675, 18.569], [2.556, 4.93, 16.729], [2.362, 8.477, 16.738], [3.735, 5.424, 22.538], [8.533, 4.824, 15.433], [1.974, 1.465, 23.72], [7.447, 5.643, 20.514], [1.963, 6.958, 22.341], [7.435, 4.192, 19.053], [3.727, 1.012, 21.62], [0.534, 8.868, 20.433], [7.23, 8.759, 21.13], [1.885, 2.418, 21.907], [5.485, 4.438, 23.035], [7.704, 9.899, 17.952], [0.214, 0.127, 23.565], [5.465, 6.957, 22.335], [3.724, 6.61, 24.278], [9.87, 1.013, 17.898], [0.22, 9.047, 24.866], [4.177, 5.114, 17.799], [7.468, 0.721, 19.632], [7.214, 9.05, 24.866], [3.676, 6.06, 20.577], [1.984, 4.435, 23.036], [0.225, 6.606, 24.284], [7.258, 3.438, 21.827], [7.24, 5.422, 22.537], [0.281, 3.613, 21.346], [3.483, 8.96, 20.477], [5.344, 5.304, 15.188], [5.473, 9.53, 23.006], [3.384, 0.331, 19.428], [0.465, 5.483, 16.56], [-0.016, 6.169, 18.402], [9.05, 8.148, 20.72], [5.493, 2.595, 21.97], [1.971, 7.861, 24.146], [9.499, 4.403, 18.624], [0.246, 8.376, 16.973], [0.214, 1.15, 21.86], [8.977, 6.954, 22.34], [8.968, 9.525, 23.02], [2.037, 7.556, 20.386], [2.814, 6.75, 15.965], [9.061, 10.143, 20.092], [4.089, 9.334, 17.468], [3.798, 4.294, 19.485], [5.525, 10.314, 19.573], [8.249, 4.261, 12.174], [4.729, 3.926, 14.138], [6.076, 0.411, 16.358], [1.32, 1.769, 13.953], [10.056, 9.959, 12.534], [9.939, 8.542, 15.175], [7.136, 6.091, 15.674], [7.053, 5.302, 17.469], [7.454, 9.902, 11.889], [10.116, 3.846, 15.558], [4.002, 1.657, 18.01], [7.245, 6.266, 13.689], [0.555, 4.164, 13.97], [0.752, 3.015, 16.884], [5.969, 9.014, 17.489], [5.882, 7.707, 18.841], [9.215, 7.676, 18.814], [1.44, 9.372, 15.111], [5.648, 2.439, 14.794], [1.843, 9.978, 18.374], [4.508, 1.57, 16.183], [2.31, 0.112, 13.659]]}, "run_times": ["melt and quench of 2 cells with the learned potential PET-MAD, 64 runs (171 atoms): 3,361 to 6,929 s each on 4 vCPUs (AMD EPYC, Intel Xeon).", "r²SCAN relaxation, 128 runs (171 atoms): 155 to 892 s each on 16 vCPUs (AMD EPYC, Intel Xeon).", "HSE06 single point, 4 runs (171 atoms): 633 to 824 s each on 16 vCPUs (AMD EPYC, Intel Xeon)."]}